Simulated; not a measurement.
{"formula": "BaSr3Pt", "space_group": "Cmc2_1", "property": "one free layer's structure and bands, and the energy to peel it off the crystal", "method": {"name": "r²SCAN+rVV10", "program": "dft", "known_error": "In our tests its exfoliation energies lay within the wide scatter of measurements for three crystals and 35% under the one measurement for a fourth, and of gapless layers only graphene has been compared, whose work function it put 0.3 eV too low."}, "notes": ["The layer's values leave out spin–orbit coupling.", "The layer was relaxed with about 14 Å of vacuum between its images, keeping its symmetry, and wasn't tested for distortions or unstable vibrations. Its cell is converged to about 0.3% by its stress, with any steps made between relaxations in fixed cells.", "The space group and the ground state are the bulk crystal's, as are the sizes of the errors in the later notes, though their warnings about the method hold for the layer too."], "caution": "Some of these results are doubtful; see the notes after them.", "structure": {"free_layer": {"layer_group_in_its_standard_setting": "pm2_1n", "cell": {"a": 7.065, "b": 8.783, "gamma": 90.0}, "columns": ["element", "x", "y", "height_Å"], "atoms": [["Ba", 0.5101, 0.5, -2.567], ["Ba", 0.0101, 0.0, 2.567], ["Sr", 0.466, 0.0, -2.362], ["Sr", 0.9876, 0.2473, -1.107], ["Sr", 0.9876, 0.7527, -1.107], ["Sr", 0.4876, 0.2527, 1.107], ["Sr", 0.4876, 0.7473, 1.107], ["Sr", 0.966, 0.5, 2.362], ["Pt", 0.7358, 0.5, -0.061], ["Pt", 0.2358, 0.0, 0.061]], "relaxed_in": "r²SCAN+rVV10"}, "bulk_crystal": {"cell": {"a": 8.578, "b": 15.205, "c": 7.16}, "sites": [["Ba", "4a", 0, 0.0847, 0], ["Sr", "4a", 0, 0.4151, 0.4464], ["Sr", "8b", 0.2465, 0.3261, 0.9739], ["Pt", "4a", 0, 0.2498, 0.2276]], "relaxed_in": "r²SCAN+rVV10", "starting_structure": "a calculated one from the Open Quantum Materials Database"}}, "values": {"exfoliation_energy_meV_per_Å2": 46.1, "exfoliation_energy_meV_per_atom": 283, "layer_band_gap_eV": 0.0, "layer_states_at_fermi_level_per_eV_per_atom": 0.77, "layer_work_function_eV": 2.47, "layer_magnetic_order": "none", "layer_thickness_between_outermost_nuclei_Å": 5.13, "layer_strain_when_freed_percent": {"least": -1.3, "greatest": 2.4}, "layer_spacing_in_the_crystal_Å": 7.6, "shortest_contact_between_layers_Å": 4.41}, "ground_state": {"method": "r²SCAN+rVV10", "program": "dft", "energy_above_hull_meV_per_atom": 3, "magnetic_order": "none"}, "notes_on_the_results": {"notes": ["Those differ slightly, which adds to the error of any difference between the runs, and can by itself fail a check.", "The shortest contact between the crystal's layers is Ba–Ba, which may be partly a chemical bond, unlike those in the van der Waals crystals of our tests."]}, "run_times": {"this_property": ["r²SCAN+rVV10 single point, 7 runs (10 atoms, 504 k-points): 37 to 62 s each on 16 vCPUs, summing to 5.6 min.", "r²SCAN+rVV10 single point, 4 runs (10 atoms, 56 k-points, cell with vacuum): from 43 s to 7.3 min (spin-polarised) on 16 vCPUs, summing to 15 min.", "r²SCAN+rVV10 relaxation in a fixed cell, 5 runs (10 atoms, 56 k-points, cell with vacuum): from 93 s (3 steps) to 3.0 min (6 steps) on 16 vCPUs (AMD EPYC), summing to 11 min.", "r²SCAN+rVV10 single point with band energies (10 atoms, 56 k-points, bands at 66 k-points, cell with vacuum): 63 s on 16 vCPUs (AMD EPYC).", "Together these used 8.7 vCPU-hours."]}}